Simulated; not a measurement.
{"fragment": "SiH3CH3", "formula": "SiCH6", "covered_by": "CH2CHCH2*, 6 in the cell, or 5.2 a nm²", "face": "NiSi₂(111)", "about": "Part of a network of reactions for the thermal atomic layer deposition of NiSi2 on itself. The slab was cut from the crystal at rev-vdW-DF2's lattice (a = 5.437 Å), and is 10.9 Å thick, with its lowest 50% of atoms held and Si outermost. In rev-vdW-DF2 it had the lowest surface energy of 18 endings of 9 low-index faces that aren't polar, each in its smallest cell, at chemical potentials midway between those of the film's equilibria with its two neighbouring solids. In rev-vdW-DF2's tests of this slab with Cl, CO and an adatom, a finer k-mesh than the energies' moved an energy of adsorption by up to 0.02 eV (2.5%), a wider cell (where the site was the same) by 0.009 eV (1.1%), and more held layers by 0.01 eV (1.2%), where the percentages are of those energies' mean size.", "method": "Plane-wave PAW DFT in our DFT code. rev-vdW-DF2 made the structures and vibrations, from starts that learned potentials proposed, and r²SCAN+rVV10, optB88-vdW and RPBE are single points on those structures. optB88-vdW is close kin to rev-vdW-DF2, so their agreement shows little. RPBE has no dispersion, so it binds large fragments too weakly, to the slab and to each other. A star marks what is adsorbed. Energies are electronic, with no zero-point energy unless they say so. PET-MAD ran with D3 dispersion. The slab is Ni36Si72, with its lowest 54 atoms held, in a cell of 1.15 nm² by 30 Å, with a dipole correction. Its k-mesh is 2×2 shifted for structures and 3×3 shifted for energies, which are extrapolated from a Gaussian smearing of 0.2 eV. Each energy had a search for lower electronic states. rev-vdW-DF2's also tested for a magnet, and the other methods have spin only where it found one. In a bond or a structure the slab's atoms are marked (s) and the layer's (l), and z is from the slab's highest atom under the layer alone. Atoms count as bonded within 1.22 times the sum of their covalent radii plus 0.1 Å, and hollows of different stacking aren't told apart. Wavenumbers are with the slab held still, so by the reduced mass the stretch of a bond to one of its atoms is too low, by up to about half where that atom is much the lighter. The layer is held still too, so the stretch of a heavy atom's bond to one of its light atoms can be several times too low. The layer's copies are spectators, and whatever the equation names is added to them. Every structure has that same count, which stay whole on the slab but are arranged anew, and its energy is taken against the layer alone, as its own search arranged it, which needn't be the lowest way. What is added can squeeze the spectators into the rest of a small cell, which can cost more than on a wide face at this coverage. Only a metal atom that is added, bare or in a complex, may bond to spectators, and not if one of its ligands is their like. Any other bond to one counts as another species, and so as another step. Whether such a layer would form, or last at a process's temperature, isn't tested here.", "the_layer_alone_in_rev-vdW-DF2": {"copies_by_their_bonds": {"C to 1 Si": 4, "C to 1 Si (×3)": 2}, "it_rebuilds_the_face": "It moves atoms of the slab by up to about 0.9 Å."}, "known_errors": ["Against 9 binding energies of H, O and small molecules on Ru, Rh and Ir, derived from measurements, the mean absolute error was 0.33 eV (29% of the mean size) in rev-vdW-DF2, 0.49 (43%) in r²SCAN+rVV10, 0.33 (29%) in optB88-vdW and 0.29 (25%) in RPBE. In rev-vdW-DF2, all of them were too strong. RPBE's error is mostly that of NH₃ and two alkanes, which it binds too weakly or not at all. In rev-vdW-DF2, 7 differences between them of over 0.2 eV (0.61 on average) were 25% off, and 100% had the right sign. So rev-vdW-DF2 missed our pass mark (0.2 eV and 25%, with differences under 50% off and 85% right in sign). Trends between faces are barely tested. No measured case had a halogen, a precursor or a large ligand, or was on Mo or a compound.", "That check is of clean faces. Among spectators only two values were checked, water's binding among O on Ru and CO's barrier to burning among O on Rh (with 0.44 of a layer, against the measured 0.5), and the mean absolute error was 0.18 eV (20% of the mean size) in rev-vdW-DF2, 0.33 (37%) in r²SCAN+rVV10, 0.18 (21%) in optB88-vdW and 0.27 (30%) in RPBE. These are too few for a pass.", "A lower arrangement may exist. A fragment that is no step's reactant has seldom had such a start.", "Of 161 random states and tops on covered faces, a search twice as long from another seed found one lower by over 0.1 eV for 29 (18%), by 1.12 eV at most, and only a higher one for 25. It found one for 1 of the 2 that had none.", "In 14 random cases with no spin in the narrower cells, VASP's r²SCAN+rVV10 gave the saddles' heights over their two ends within 0.008 eV of this program's on average (1.0% of their mean size), and 0.04 eV at worst."], "search": "The learned potential PET-MAD relaxed 112 starts, and then 64 changes to the lowest. The starts brought the free molecule down onto the layer or into a hole in it, or took its poses from the clean face, so a lower form may lie behind a barrier. Some were set aside, as a spectator broke up (1 start); two spectators came within bonding distance (1 start); one of the slab's atoms left its site (1 start). Another learned potential relaxed the lowest again. DFT relaxed 6 of the proposed structures.", "reaction": "SiH3CH3(g) → SiH3CH3*", "its_energy_eV": {"covered": {"rev-vdW-DF2": -0.3, "r²SCAN+rVV10": -0.29, "optB88-vdW": -0.42, "RPBE": 0.14, "range": "0.56 eV, 195% of their mean size (0.13 eV without RPBE)", "signs": "differ, but only by RPBE's"}, "clean": {"rev-vdW-DF2": -0.28, "r²SCAN+rVV10": -0.28, "optB88-vdW": -0.35, "RPBE": 0.14}}, "rise_from_the_clean_face_eV": {"rev-vdW-DF2": -0.03, "r²SCAN+rVV10": -0.02, "optB88-vdW": -0.07, "RPBE": 0.0, "range": "0.07 eV, of values near zero (0.05 eV without RPBE)", "signs": "too near zero to tell"}, "in_rev-vdW-DF2": {"bonded": "it lies clear of the slab", "bonded_on_the_clean_face": "no bond to the slab", "bonds_to_the_slab_Å": "none, and the nearest contact is 4.42 Å", "own_bonds_Å": {"C1–H2": 1.1, "C1–H3": 1.1, "C1–H4": 1.1, "C1–Si5": 1.88, "Si5–H6": 1.49, "Si5–H7": 1.49, "Si5–H8": 1.49}, "bader_charge_e": 0.0, "bader_charges_e": {"C1": -0.71, "H2": 0.02, "H3": 0.01, "H4": 0.01, "Si5": 2.66, "H6": -0.66, "H7": -0.66, "H8": -0.66}, "work_function_eV": {"the_layer_alone": 3.99, "with_it": 3.98}, "wavenumbers_cm-1": "35 41 50 55 80 90 215 504 508 682 855 859 908 926 927 1242 1410 1412 2151 2154 2161 2948 3017 3024", "to_the_nearest_spectators_Å": ["H6–H(l) 2.41", "H6–H(l) 2.44", "H8–H(l) 2.90"], "structure_Å": "C1 0.00 0.00 4.73; H2 0.55 0.75 4.14; H3 0.44 -0.03 5.74; H4 0.15 -0.98 4.26; Si5 -1.83 0.42 4.81; H6 -2.42 0.48 3.44; H7 -2.58 -0.62 5.59; H8 -2.04 1.75 5.47; H(l) -3.72 1.68 1.80; H(l) -2.29 -1.14 1.62; H(l) -1.20 4.17 4.11"}, "notes_on_the_results": {"doubts": ["SiH3CH3*, with the layer, moves an atom of the slab by about 0.92 Å, so it doesn't simply lie on the face as that was cut."]}, "run_times": ["a search for a fragment's layers with the learned potential PET-MAD (196 atoms): 9,263 s on 16 vCPUs (AMD EPYC).", "anneals by molecular dynamics, and relaxations with a learned potential, and not DFT (156 atoms): 119 s on one shared H100.", "relaxations with a learned potential, and not DFT, 2 runs (156 to 164 atoms): 1 to 2 s each on one shared H100.", "rev-vdW-DF2 relaxation of a slab in our DFT code, 10 runs (156 to 164 atoms): 136 to 436 s each on 16 vCPUs (AMD EPYC).", "rev-vdW-DF2 single point on a slab in our DFT code, with a search for lower electronic states, 3 runs (156 to 164 atoms): 41 to 588 s each on 16 vCPUs (AMD EPYC, Intel Xeon).", "a search for a fragment's poses with the learned potential PET-MAD (116 atoms): 370 s on 16 vCPUs (AMD EPYC).", "a search for a fragment's poses among spectators with the learned potential PET-MAD (164 atoms): 2,464 s on 16 vCPUs (Intel Xeon).", "r²SCAN+rVV10 single point on a slab in our DFT code, with a search for lower electronic states, 2 runs (156 to 164 atoms): 301 to 349 s each on 16 vCPUs (AMD EPYC, Intel Xeon).", "optB88-vdW single point on a slab in our DFT code, with a search for lower electronic states, 2 runs (156 to 164 atoms): 101 to 164 s each on 16 vCPUs (AMD EPYC, Intel Xeon).", "RPBE single point on a slab in our DFT code, with a search for lower electronic states, 2 runs (156 to 164 atoms): 91 to 98 s each on 16 vCPUs (AMD EPYC, Intel Xeon).", "rev-vdW-DF2 force constants of an adsorbate by finite differences in our DFT code, 2 runs (164 atoms): 442 to 1,097 s each on 16 vCPUs (AMD EPYC, Intel Xeon)."]}